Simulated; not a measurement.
{"formula": "NaClO4", "space_group": "Pnma", "property": "effective masses", "method": {"name": "r²SCAN without spin–orbit coupling or phonons, as the bare bands' conductivity masses, averaged over each edge's carriers at 300 K", "program": "The DFT code and BoltzTraP2 26.3.1", "known_error": "We have no test on bands as narrow as its holes', whose masses depend strongly on the functional, and whose real carriers often hop as small polarons, while in our tests the electrons' masses of 12 semiconductors were 8% off HSE06's."}, "notes": ["A carrier's mass is the harmonic mean over directions.", "The distance to the next band is the least at one k-point, among the states within 0.1 eV of the edge.", "The remaining notes are on the crystal's structure and ground state.", "A real form can lie above another if it is made at high pressure or temperature. DFT can also misrank two forms, as r²SCAN puts rutile above anatase, and hcp Co above bcc.", "The gap in r²SCAN is typically 20 to 30% too narrow, by our tests."], "caution": "The crystal's structure or ground state is in some doubt; see the notes after the results.", "values": {"electron_mass_mₑ": 0.61, "electron_masses_by_direction_mₑ": {"along b": 0.55, "along c": 0.62, "along a": 0.66}, "electron_density_of_states_mass_mₑ": 0.6, "effective_density_of_conduction_states_at_300_K_per_cm3": 1.2e+19, "conduction_bottom_at": "Γ", "distance_to_the_next_conduction_band_eV": 1.09, "hole_mass_mₑ": 7.1, "hole_masses_by_direction_mₑ": {"along b": 3.4, "along a": 14, "along c": 19}, "hole_density_of_states_mass_mₑ": 9.3, "effective_density_of_valence_states_at_300_K_per_cm3": 7.1e+20, "valence_top_at": "Γ", "distance_to_the_next_valence_band_eV": 0.0}, "structure": {"cell": {"a": 7.759, "b": 5.467, "c": 7.193}, "sites": [["Na", "4c", 0.2064, 0.25, 0.2074], ["Cl", "4c", 0.0448, 0.25, 0.6765], ["O", "4c", 0.1945, 0.25, 0.5567], ["O", "4c", 0.3888, 0.25, 0.9319], ["O", "8d", 0.0486, 0.0329, 0.7931]], "relaxed_in": "r²SCAN", "starting_structure": "a calculated one from the Materials Project"}, "ground_state": {"method": "r²SCAN", "program": "dft", "energy_above_hull_meV_per_atom": 83, "magnetic_order": "none"}, "notes_on_the_results": {"notes": ["The remaining notes are on the crystal's structure and ground state.", "Another structure of this formula, a measured one (COD 8103733) in space group Cmcm, lies 17 meV per atom below the crystal."]}, "run_times": {"this_property": ["r²SCAN single point with band energies, 5 runs (24 atoms, 36 k-points): from 9 s (bands at 42 k-points) to 22 s (bands at 320 k-points) on 16 vCPUs (AMD EPYC), summing to 81 s.", "BoltzTraP2, band interpolation and Boltzmann transport (24 atoms, 12 bands, 251 irreducible k-points): 7 s on 4 vCPUs (AMD EPYC).", "Together these used 22 vCPU-minutes."]}}